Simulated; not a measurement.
{"formula": "VFeBeGa", "space_group": "F-43m", "property": "magnetic ground state among collinear orders", "method": {"name": "r²SCAN", "program": "dft", "known_error": "On metals of V to Ni other than oxides and halides in our tests, it told rightly whether a magnet has a net moment or is an antiferromagnet in 82 of 96, made strong magnets' net moments 14% too large on average, and gave moments to 13 of 22 that have no magnetic order. Its competing phases and elements may have used any of our builds. Put on one zero, their energies agreed within 0.13 meV per atom in nine of ten, but about one magnetic run in fifty ended in another state."}, "notes": ["The moments are spins alone, and a site's is that within a sphere whose radius is about 0.4 of its atom's shortest bond.", "r²SCAN puts the magnetic metals Cr, Fe and Co too low in energy beside many of their compounds, so one that has been made can seem unstable, most of all where that element is among its competing phases.", "Plain r²SCAN's moments in the antiferromagnetic metals that we tested were about right where the measured ones are large, but 1 to 2 μB too high where those are about 2 μB or less. Plain r²SCAN also gives moments, small or large, to many metals that have no magnetic order."], "caution": "Some of these results are doubtful; see the notes after them.", "values": {"magnetic_order": "antiferromagnetic", "kind_of_order_is_decided_in_this_method": true, "net_moment_μB_per_formula_unit": 0.0, "site_moments_μB": {"V": [0.28, -0.28], "Fe": [1.29, -1.29]}, "list_of_orders": [{"order": "Fe opposed to V (spins opposed in all of the Fe–V pairs at 2.47 Å and none of the Fe–Fe pairs at 4.03 Å) (1.3 μB on V and 1.9 μB on Fe)", "energy_meV_per_magnetic_atom": 0}, {"order": "the ground state's order (spins opposed in 3/4 of the Fe–V pairs at 2.47 Å and half of the Fe–Fe pairs at 4.03 Å)", "energy_meV_per_magnetic_atom": 19.7}, {"order": "spins opposed in 2/3 of the Fe–Fe pairs at 4.03 Å (no moment on V)", "energy_meV_per_magnetic_atom": 52}]}, "structure": {"cell": {"a": 5.647}, "sites": [["V", "4a", 0, 0, 0], ["Fe", "4c", 0.25, 0.25, 0.25], ["Be", "4d", 0.75, 0.75, 0.75], ["Ga", "4b", 0.5, 0.5, 0.5]], "relaxed_in": "r²SCAN", "starting_structure": "a calculated one from the Open Quantum Materials Database"}, "ground_state": {"method": "r²SCAN", "program": "dft", "energy_above_hull_meV_per_atom": 129}, "notes_on_the_results": {"notes": ["By their coarse meshes of k-points, the list's energies can be several meV off.", "Spins are opposed in half of the Fe–Fe pairs at 3.99 Å and in all at 5.65 Å. The spins form alternating (111) layers, 3.3 Å apart.", "This is the lowest state found from 13 collinear starts. The list's distances and energies, per Fe, are from rougher runs with fewer k-points, on the structure relaxed from parallel spins. With the two compared states relaxed and with the full k-points, this state lies 1.2 meV per Fe below the state that parallel spins led to. The order that is lowest in the list ends 1.2 meV per Fe above this one. Some spins of a parallel start turned over by themselves, so there is no relaxed parallel state to compare with. The list leaves out the state without moments, which lies at +80.", "In its magnetic order, a distortion strains the crystal by up to 0.3% and shifts atoms by up to 0.01 Å, which is averaged out in the structure that is given."]}}